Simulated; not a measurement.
{"formula": "NaV2Cl6", "space_group": "C2/m", "property": "optical response and colour of a metal", "method": {"name": "r²SCAN+U (U = 1 eV on V)", "program": "dft", "known_error": "In our tests on 21 metals, its reflectance near 633 nm missed the measured one by 4 percentage points in the median, but by 19 to 28 in copper, TiN and AuAl₂, and in an earlier test by 38 in VN."}, "notes": ["The spectrum is that of independent particles, without local fields or spin–orbit coupling. The free electrons' damping isn't calculated, but taken as 0.1 eV. The transitions between bands are smeared by 0.1 eV, and their lifetimes, which would smooth peaks and dips, are left out.", "A reflectance is a flat surface's at normal incidence, and the colour is that of its mirror reflection in daylight. They and ε are means over polarisations. The film is free-standing and has that mean ε, and the sunlight is AM1.5G. The sphere is far smaller than the wavelength, and a value for a range is a mean over photon energy.", "These are the figures of the magnetic order that is given, and can change much with that order. The plasma energy and colour can be far off if the moments are false.", "The lowest plasmon is taken as the first energy at which ε₁ rises through zero with an ε₂ under 2, or under 5 if that zero is sharp. The strongest peak of energy loss can lie far higher.", "The remaining notes are on the crystal's structure and ground state.", "r²SCAN+U can choose the wrong magnetic order, or give one to a crystal that really has none.", "With a U, an order of the d orbitals can distort a crystal far more than it really does."], "caution": "The crystal's structure or ground state is in some doubt; see the notes after the results.", "structure": {"cell": {"a": 6.244, "b": 10.917, "c": 6.129, "beta": 90.12}, "sites": [["Na", "2a", 0, 0, 0], ["V", "4h", 0, 0.3344, 0.5], ["Cl", "4i", 0.363, 0, 0.2742], ["Cl", "8j", 0.1792, 0.1791, 0.7243]], "relaxed_in": "r²SCAN+U (U = 1 eV on V)", "starting_structure": "a calculated one from the Alexandria database"}, "values": {"unscreened_plasma_energy_of_free_electrons_eV": 0.35, "least_unscreened_plasma_energy_over_polarisations_eV": 0.12, "polarisation_of_plasmon_and_onset": "in the direction in which the crystal conducts best", "lowest_plasmon_eV": 0.62, "interband_onset_eV": null, "width_of_clear_window_above_plasmon_eV": 4.44, "reflectance_percent": {"450 nm": 10, "550 nm": 10, "633 nm": 9, "650 nm": 9}, "permittivity_at_633_nm": {"ε1": 3.6, "ε2": 0.0}, "interband_ε2": {"0.5 eV": 0.41, "0.75 eV": 0.45, "1 eV": 0.33, "1.25 eV": 0.05, "1.5 eV": 0.0, "2 eV": 0.0, "3 eV": 0.42, "5 eV": 0.7}, "colour_CIELAB": {"L*": 39, "a*": -3, "b*": 0, "C*": 3}, "sunlight_absorbed_by_an_opaque_piece_percent": 90, "daylight_through_a_10_nm_film_percent": 97, "width_of_hyperbolic_range_eV": 0.25, "absorption_of_a_small_sphere_in_water_um2_per_um3": {"400 to 700 nm": 1.3, "700 to 1350 nm": 0.29}, "mean_interband_ε2_from_800_to_2500_nm": 0.2}, "ground_state": {"method": "r²SCAN+U", "program": "dft", "energy_above_hull_meV_per_atom": 0, "magnetic_order": "ferromagnetic", "kind_of_order_is_decided_in_this_method": false}, "notes_on_the_results": {"notes": ["The free electrons' plasma energy is 0.35 eV (0.5 along b, 0.3 at 5° from a and 0.1 nearly perpendicular to the ab plane). The plasmon is given for light polarised in the direction in which the crystal conducts best. With the transitions between bands, the lowest plasmon lies at 0.62 eV, where that polarisation's ε₁ rises through zero and ε₂, with the free electrons' part, is 0.18.", "Up to 8 eV, the mean ε₂ of the transitions between bands has local peaks of 0.55 at 3.5 eV and 4.3 at 6.1 eV. For light polarised in the direction in which the crystal conducts best, the ε₂ of the transitions between bands is already over 1 at 0.3 eV, the lowest energy that is looked at, so no onset is given. But it falls under 1 higher up. Counting only energies below 5 eV, it stays there longest from 0.50 eV, and that stretch ends at 5.06 eV. It stays under 1 from the plasmon up to 5.06 eV, which is a clear window of 4.44 eV.", "Between 0.5 and 5 eV, a small sphere of it in water absorbs with its most prominent peak at 0.50 eV, where its cross-section for each volume is 16 μm² per μm³ and ε is −3.2 + 1.0i for the polarisation that absorbs most. The sphere's plasmon needs ε₁ near −3.5 and a small ε₂.", "From 0.36 eV to 0.61 eV the crystal is hyperbolic: ε₁ is negative for one polarisation and positive for another, and in both larger in size than ε₂. The loss matters least at 0.56 eV, where ε is −1.3 + 0.33i along b and 3.3 + 0.04i nearly perpendicular to the ab plane. Its lower end is set by the negative ε₁, and just beyond it ε is −8.6 + 8.8i along b. Its upper end is set by the negative ε₁, and just beyond it ε is −0.02 + 0.18i along b.", "The remaining notes are on the crystal's structure and ground state.", "The crystal's structure is within 0.1 Å of space group P-31m.", "The crystal's relaxation began in space group P-31m with 9 atoms in the primitive cell, and didn't keep that symmetry.", "The magnetic order is undecided, since the lowest states are too close to rank with confidence.", "The crystal comes out as a metal with its U, which suits insulators: a U favours moments, and an order of charges or orbitals that would open a gap can be missed."]}, "run_times": {"this_property": ["r²SCAN+U single point with independent-particle optics (9 atoms, 8×8×8 k-mesh, 111 bands, k·p interpolation between the k-points, spin-polarised): 36 s on 16 vCPUs (AMD EPYC)."]}}